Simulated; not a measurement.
{"formula": "Pb3CrO6", "space_group": "Cmc2_1", "property": "refractive index and optical absorption", "method": {"name": "r²SCAN+rVV10 by independent particles, moved to HSE06's gap, without excitons, local fields, phonons or spin–orbit coupling", "program": "dft", "known_error": "In our tests on 54 crystals with direct gaps over 1.2 eV, it missed the refractive index measured below the gap by 3% on average, while Abbe numbers were about a quarter too high, and absorption near the edge was often only half the measured."}, "notes": ["Local fields would lower the index and the absorption most for light polarised perpendicular to its chains. If p, d or f levels of Pb form a band edge, spin–orbit coupling mixes them, which can brighten a weak or forbidden transition, though not one that parity forbids, and can shrink the spread between polarisations.", "The chromate ion also absorbs light below this gap, by an excitation within the ion, so the gap is no edge of absorption. The onsets and the Abbe number are then too high, and the index too low.", "The onsets share the error of HSE06's gap. We have no test on chromates, and in our tests on 35 oxides of other early transition metals with wide gaps, HSE06 lay 1.0 eV above the measured edge of absorption on average.", "Coordinates of k are in the reciprocal axes of the conventional cell.", "The remaining notes are on the crystal's structure and ground state.", "The gap in r²SCAN+rVV10 is typically 20 to 30% too narrow, by our tests."], "structure": {"cell": {"a": 9.213, "b": 12.202, "c": 6.003}, "sites": [["Pb", "4a", 0, 0.1005, 0], ["Pb", "8b", 0.2045, 0.4067, 0.0163], ["Cr", "4a", 0, 0.304, 0.5549], ["O", "4a", 0, 0.2845, 0.2879], ["O", "4a", 0, 0.4366, 0.6155], ["O", "8b", 0.1452, 0.2465, 0.6673], ["O", "8b", 0.1578, 0.0058, 0.2589]], "relaxed_in": "r²SCAN+rVV10", "starting_structure": "a calculated one from the Alexandria database"}, "values": {"refractive_index_at_long_wavelengths": 2.39, "electronic_permittivity": 5.72, "refractive_index_at_589_nm": 2.67, "refractive_index_at_589_nm_by_polarisation": {"along a": 2.56, "along b": 2.61, "along c": 2.84}, "birefringence_at_long_wavelengths": 0.133, "birefringence_at_589_nm": 0.282, "abbe_number": null, "onset_of_direct_absorption_at_1_per_μm_eV": 2.31, "onset_above_band_gap_eV": 0.07, "onset_of_direct_absorption_at_10_per_μm_eV": 2.57, "direct_absorption_at_589_nm_per_μm": 0, "efficiency_of_an_ideal_solar_cell_0.5_μm_thick_by_direct_absorption_percent": 15.7}, "ground_state": {"method": "r²SCAN+rVV10", "program": "dft", "energy_above_hull_meV_per_atom": 23, "magnetic_order": "none"}, "notes_on_the_results": {"notes": ["Every transition is moved up by 0.74 eV, which makes the least direct gap 2.26 eV, as in HSE06. That is also its band gap, to within 0.02 eV.", "The transition across r²SCAN+rVV10's least direct gap, at a point near k = (0.66, 0, 0), is weak: its Kane energy 2|p|²/m is 0.10 eV, as a mean over polarisations (0.00 along a, 0.00 along b and 0.29 along c). No transition at that point up to 3.0 eV higher has a mean Kane energy of 1 eV.", "Some polarisation reaches 1 per μm at 2.26 eV, and at 2.52 eV all of them do, a spread of 0.26 eV. By axis, it is first reached at 2.52 eV along a, 2.38 eV along b and 2.26 eV along c.", "Up to 9 eV, the mean ε₂, smoothed by 0.1 eV, has peaks of 4.2 at 2.8 eV, 5.1 at 4.6 eV and 7.7 at 7.8 eV.", "The mean index rises by 0.5265 from 656 to 486 nm, for an Abbe number of 3.2, which doesn't count, since the crystal absorbs at or near those wavelengths.", "Sunlight (AM1.5G) offers 9.8 mA/cm² above the band gap of 2.25 eV, of which a film 500 nm thick on a mirror, with no reflection at its front, absorbs 8.8. With only the radiative loss of a perfect absorber with that gap, a film's efficiency would be 15.7%."]}, "run_times": {"this_property": ["HSE06 single point with band energies (20 atoms, 36 k-points, bands at 6 k-points): 70 s on 16 vCPUs (AMD EPYC).", "r²SCAN+rVV10 single point with independent-particle optics (20 atoms, 54 k-points, 171 bands, k·p interpolation between the k-points): 2.5 min on 4 vCPUs (Intel Xeon).", "r²SCAN+rVV10 single point with independent-particle optics (20 atoms, 54 k-points, 1 k-point for the optics, 41 empty bands): 1.7 min on 4 vCPUs (Intel Xeon).", "Together these used 36 vCPU-minutes."]}}